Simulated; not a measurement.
{"formula": "CaTaAs2", "space_group": "R-3m", "property": "Bader charges", "method": {"name": "r²SCAN, with Bader's analysis of the density", "program": "our DFT code", "known_error": "In our tests on over 100 crystals, our DFT code's and VASP's mean charges of an element differed by 0.01 e in the median, and by about 0.3 e at most, in perchlorates, where our DFT code's match a calculation with all the electrons."}, "notes": ["A Bader charge is not an oxidation state: in a salt it's usually smaller, and in an alloy it also counts how the atoms share the space.", "Our own script averages the atoms' charges, and gives any maximum of the density on a bond between two like atoms of a non-metal or metalloid to those atoms.", "Electrons between the atoms, as in an electride, count as an atom's unless the density has a maximum there.", "The values leave out spin–orbit coupling."], "caution": "The crystal's structure or ground state is in some doubt; see the notes after the results.", "structure": {"cell": {"a": 3.788, "c": 20.39}, "sites": [["Ca", "3a", 0, 0, 0], ["Ta", "3b", 0, 0, 0.5], ["As", "6c", 0, 0, 0.24]], "relaxed_in": "r²SCAN", "starting_structure": "a calculated one from the Alexandria database"}, "values": {"mean_charges_e": {"Ca": 1.38, "Ta": 1.5, "As": -1.44}, "mean_basin_volumes_Å3": {"Ca": 13.3, "Ta": 15.3, "As": 27.9}}, "ground_state": {"method": "r²SCAN", "program": "our DFT code", "energy_above_hull_meV_per_atom": 69, "magnetic_order": "antiferromagnetic", "kind_of_order_is_decided_in_this_method": false}, "notes_on_the_results": {"notes": ["The remaining notes are on the crystal's structure and ground state.", "The magnetic order is undecided, since the lowest states are too close to rank with confidence. DFT often gives a metal weak moments that the real one lacks, so this one's may not be real."]}, "run_times": {"this_property": ["Our DFT code, r²SCAN single point with Bader charges (8 atoms, 1,568 k-points, spin-polarised): 36 s on 16 vCPUs (AMD EPYC)."]}}